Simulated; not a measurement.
{"formula": "Au7Zn3", "space_group": "C2/m", "property": "orbital make-up of the electronic states", "method": {"name": "r²SCAN, with Löwdin's projections of the states", "program": "our DFT code", "known_error": "In our tests on 61 crystals, our DFT code and VASP agreed within 0.05 eV on a centre and 1 point on a share nine times in ten, but another choice of orbitals often changes a share by 10 to 60% of itself, and typically moves a centre by 0.1 eV, or by 0.3 for an early metal's d and 0.7 for a metal's p."}, "notes": ["Our DFT code projects the states on free atoms' orbitals, made orthogonal by Löwdin's method, and our own script averages over energy, so counts and shares are approximate.", "A shell's centre is the mean energy of the middle 80% of its filled states, over all its element's atoms, and its marks are the means around their 10% and 90% points. Its count includes its share of the bonds, so a formally empty shell has one too.", "In our tests against measurement (in arXiv:1505.05245 and arXiv:2007.11150), r²SCAN put the d states of Zn and Cd 1.6 to 3.2 eV too high.", "Energies are from the Fermi level, and states are counted down to −12 eV, or −17 for Zn 3d. A shell may have gaps between its marks, so its centre is a mean and needn't be a level. Weight in a distant band can pull a mark far out, and the centre too.", "Densities of states are of both spins, and are converged to about 5%, except beside narrow peaks and in dips. Those at the Fermi level are averaged over about 0.1 eV, so beside a steep edge they take in its tail.", "These states are calculated without spin–orbit coupling, which would split Au 5d."], "caution": "Some of these results are doubtful; see the notes after them.", "values": {"filled_shells": {"Au 5d": {"electrons_per_atom": 9.8, "centre_eV": -4.79, "lower_mark_eV": -6.8, "upper_mark_eV": -3.0}, "Zn 3d": {"electrons_per_atom": 10.0, "centre_eV": -7.82, "lower_mark_eV": -8.1, "upper_mark_eV": -6.7}}, "states_at_the_fermi_level_per_eV_per_atom": 0.27, "mean_states_per_eV_per_atom_in_ranges_from_the_fermi_level": {"−1.5 to 0 eV": 0.27, "−0.3 to 0 eV": 0.28, "0 to 0.3 eV": 0.26, "0 to 1.5 eV": 0.25}, "shares_at_the_fermi_level_percent": {"Au 5d": 20, "Zn 3d": 1, "the rest": 79}, "states_at_the_fermi_level_per_eV_per_atom_of_its_element": {"Au 5d": 0.08, "Zn 3d": 0.005}}, "structure": {"cell": {"a": 14.409, "b": 4.171, "c": 5.622, "beta": 102.7}, "sites": [["Au", "2a", 0, 0, 0], ["Au", "4i", 0.206, 0, 0.6299], ["Au", "4i", 0.3795, 0, 0.1378], ["Au", "4i", 0.4145, 0, 0.6563], ["Zn", "2c", 0, 0, 0.5], ["Zn", "4i", 0.1934, 0, 0.1393]], "relaxed_in": "r²SCAN", "starting_structure": "a calculated one from the Alexandria database"}, "ground_state": {"method": "r²SCAN", "program": "our DFT code", "energy_above_hull_meV_per_atom": 14, "magnetic_order": "none"}, "notes_on_the_results": {"notes": ["Within 1.5 eV of the Fermi level the density of states, per eV and atom and averaged over about 0.1 eV, is highest (0.28) at −0.95 eV. Within 1.5 eV of the Fermi level it is lowest (0.23) at −1.45 eV.", "The rest of the states lies in shells that aren't named, such as most elements' outer s, or in no orbital, as between the atoms. At the Fermi level it is so large that the named shells are a poor description. Most metals' empty p shells aren't projected on, so their neighbours' counts and shares take in part of that weight."]}, "run_times": {"this_property": ["Our DFT code, r²SCAN single point with density of states (10 atoms, 567 k-points, 3,468-point k-mesh for the density of states): 73 s on 16 vCPUs (AMD EPYC)."]}}